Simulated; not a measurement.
{"formula": "La2Pt6BSb", "space_group": "Cm", "property": "Bader charges", "method": {"name": "r²SCAN, with Bader's analysis of the density", "program": "our DFT code", "known_error": "In our tests on over 100 crystals, our DFT code's and VASP's mean charges of an element differed by 0.01 e in the median, and by about 0.3 e at most, in perchlorates, where our DFT code's match a calculation with all the electrons."}, "notes": ["Sites are numbered by element in the order of the structure's list, and are given only where an element's atoms differ by 0.05 e or more.", "A Bader charge is not an oxidation state: in a salt it's usually smaller, and in an alloy it also counts how the atoms share the space.", "Our own script averages the atoms' charges, and gives any maximum of the density on a bond between two like atoms of a non-metal or metalloid to those atoms.", "Electrons between the atoms, as in an electride, count as an atom's unless the density has a maximum there.", "The values leave out spin–orbit coupling."], "values": {"mean_charges_e": {"La": 1.75, "Pt": -0.74, "B": 0.32, "Sb": 0.61}, "charges_of_unlike_sites_e": {"La1": 1.78, "La2": 1.72, "Pt1": -0.78, "Pt2": -0.83, "Pt3": -0.71, "Pt4": -0.69}, "mean_basin_volumes_Å3": {"La": 20.7, "Pt": 21.8, "B": 7.1, "Sb": 18.5}}, "structure": {"cell": {"a": 12.05, "b": 5.68, "c": 7.189, "beta": 126.6}, "sites": [["La", "2a", 0, 0, 0], ["La", "2a", 0.4475, 0, 0.5176], ["Pt", "2a", 0.0141, 0, 0.5855], ["Pt", "2a", 0.4837, 0, 0.1261], ["Pt", "4b", 0.1981, 0.2507, 0.525], ["Pt", "4b", 0.2327, 0.2557, 0.9462], ["B", "2a", 0.2935, 0, 0.7956], ["Sb", "2a", 0.7499, 0, 0.2708]], "relaxed_in": "r²SCAN", "starting_structure": "a calculated one from the Alexandria database"}, "ground_state": {"method": "r²SCAN", "program": "our DFT code", "energy_above_hull_meV_per_atom": 70, "magnetic_order": "none"}, "run_times": {"this_property": ["Our DFT code, r²SCAN single point with Bader charges (10 atoms, 480 k-points): 28 s on 16 vCPUs (Intel Xeon)."]}}